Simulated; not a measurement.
{"formula": "Pd2SnP", "space_group": "Pnma", "property": "electric field gradients and quadrupole couplings", "method": {"name": "r²SCAN", "program": "dft", "known_error": "In our tests on 74 crystals, 83 quadrupole couplings of various elements lay typically 10% from the measured ones, and within 25% four times in five, though small ones can be far off."}, "notes": ["The gradients are for atoms at rest. Vzz is the tensor's principal value of largest size. A site's number counts its element's sites in the structure's order.", "Spin–orbit coupling is left out, which can move the gradients at and beside Sn. In our tests it moved some heavy elements' by next to nothing, and Bi's in Bi₂Se₃ by over half."], "caution": "Some of these results are doubtful; see the notes after them.", "structure": {"cell": {"a": 13.868, "b": 3.723, "c": 5.506}, "sites": [["Pd", "4c", 0.0801, 0.25, 0.0146], ["Pd", "4c", 0.1223, 0.25, 0.5073], ["Sn", "4c", 0.2953, 0.25, 0.3026], ["P", "4c", 0.4597, 0.25, 0.792]], "relaxed_in": "r²SCAN", "starting_structure": "a calculated one from the Alexandria database"}, "values": {"sites": {"Pd1": {"Vzz_1e21_V_per_m2": null}, "Pd2": {"Vzz_1e21_V_per_m2": null}, "Sn": {"Vzz_1e21_V_per_m2": 15.6, "asymmetry": 0.83}, "P": {"Vzz_1e21_V_per_m2": 1.84, "asymmetry": 0.97}}}, "ground_state": {"method": "r²SCAN", "program": "dft", "energy_above_hull_meV_per_atom": 86, "magnetic_order": "none"}, "notes_on_the_results": {"notes": ["In 10²¹ V/m², Vzz comes out as −3.58 (asymmetry 0.26) at Pd1 and +2.68 (asymmetry 0.86) at Pd2. That isn't given as a value, since it's what is left of large parts that cancel, on which our codes have disagreed.", "By Löwdin's projections, P's p orbital along the axis of Vzz holds 1.15 electrons, and the two across it 1.20 each on average. These counts move charge from anions to cations, so they compare only between sites with like neighbours, and to about 0.03 electron. In our tests an imbalance of under 0.2 electron followed the gradient poorly.", "At Sn, a coarser mesh of k-points may change the gradient by up to a quarter, or by 0.04 × 10²¹ V/m² where it is small.", "Where the asymmetry is near 1, Vzz's sign and axis say little."]}, "run_times": {"this_property": ["r²SCAN single point with electric field gradients, 2 runs (16 atoms): 25 s (330 k-points) and 71 s (648 k-points) on 16 vCPUs (Intel Xeon).", "r²SCAN single point (16 atoms, 330 k-points): 55 s on 16 vCPUs (Intel Xeon).", "Together these used 40 vCPU-minutes."]}}